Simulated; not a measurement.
{"formula": "LaY5Se6", "space_group": "C2/m", "property": "relaxed structure and formation energy", "method": {"name": "r²SCAN", "program": "dft", "known_error": "On compounds other than oxides and halides in our tests, it missed measured formation enthalpies by 0.06 eV per atom and volumes by 1.6% on average. Its competing phases and elements may have used any of our builds. Put on one zero, their energies agreed within 0.13 meV per atom in nine of ten, but about one magnetic run in fifty ended in another state."}, "notes": ["A learned potential took the relaxation's first steps, and DFT finished it. No distortion of lower symmetry was looked for, except any that an order of spins or orbitals brings, so the crystal may be unstable against one.", "The hull is built from a list of measured and predicted phases of these elements, in the same method. Most of those were relaxed by a learned potential and then loosely by DFT, which in a few left the potential's cell as it was.", "In our tests the cohesive energies of 22 transition metals missed by 0.4 eV per atom on average, and a compound carries its elements' errors in proportion.", "The states at the Fermi level are averaged over about 0.1 eV.", "A label such as Y1 counts that element's sites, in the structure's order.", "Our list of phases has no other structure of this formula, so none was compared."], "structure": {"cell": {"a": 7.129, "b": 12.345, "c": 7.123, "beta": 109.49}, "sites": [["La", "2a", 0, 0, 0], ["Y", "2d", 0, 0.5, 0.5], ["Y", "4g", 0, 0.3334, 0], ["Y", "4h", 0, 0.1609, 0.5], ["Se", "4i", 0.2604, 0, 0.7471], ["Se", "8j", 0.2418, 0.3274, 0.7422]], "relaxed_in": "r²SCAN", "before_relaxation": {"source": "a calculated one from the Alexandria database", "space_group": "C2/m", "cell": {"a": 7.123, "b": 12.403, "c": 7.153, "beta": 109.53}, "sites": [["La", "2a", 0, 0, 0], ["Y", "2d", 0, 0.5, 0.5], ["Y", "4g", 0, 0.3331, 0], ["Y", "4h", 0, 0.1612, 0.5], ["Se", "4i", 0.26, 0, 0.7479], ["Se", "8j", 0.2422, 0.328, 0.7426]]}}, "values": {"formation_energy_eV_per_atom": -2.045, "energy_above_hull_meV_per_atom": 8, "cohesive_energy_eV_per_atom": 5.35, "band_gap_eV": 0.0, "states_at_fermi_level_per_eV_per_atom": 0.53, "unenhanced_sommerfeld_coefficient_mJ_per_K2_per_mol_of_atoms": 1.25, "density_g_per_cm3": 5.94, "volume_Å3_per_atom": 24.62, "magnetic_order": "none", "dimensions_of_bonding": 3, "is_polar": false, "nearest_neighbours_Å": {"Y–Se": 2.83, "La–Se": 2.99}, "neighbours": {"La": "6 Se (2 at 2.99 and 4 at 3.01 Å) [LaSe₆ octahedron]", "Y1": "6 Se (2 at 2.83 and 4 at 2.92 Å) [YSe₆ octahedron, angles 86 to 94°]", "Y2": "6 Se (2 at 2.89 and 4 at 2.91 Å) [YSe₆ octahedron]", "Y3": "6 Se (2 at 2.86, 2 at 2.88 and 2 at 2.92 Å) [YSe₆ octahedron, angles 87 to 94°]", "Se1": "5 Y (1 at 2.83, 2 at 2.88 and 2 at 2.89 Å) and 1 La at 2.99 Å", "Se2": "5 Y (1 at 2.86, 2 at 2.91 and 2 at 2.92 Å) and 1 La at 3.01 Å"}, "shortest_distances_of_other_pairs_Å": {"Y–Y": 3.97}, "lowest_mixture_of_other_formulas": [{"formula": "LaY2Se3", "space_group": "P-3m1", "share_of_atoms": 0.5, "formation_energy_eV_per_atom": -2.096, "structure_is_from": "OQMD"}, {"formula": "YSe", "space_group": "P6_3/mmc", "share_of_atoms": 0.5, "formation_energy_eV_per_atom": -2.01, "structure_is_from": "OQMD"}], "energy_above_that_mixture_meV_per_atom": 8}, "notes_on_the_results": {"notes": ["Through its 6 Se, La shares edges with 12 Y, and corners with 6 Y. Through their 6 Se, Y1 and Y3 each share edges with 2 La and 10 Y, and corners with 2 La and 4 Y (Y–Se–Y 175 to 176°). Through its 6 Se, Y2 shares edges with 3 La and 9 Y, and corners with 6 Y (Y–Se–Y 175 to 176°).", "The formation energy is relative to double hcp La, hcp Y (ferromagnetic in r²SCAN, unlike the real metal; the moments lower that metal by about 40 meV per Y atom) and trigonal Se.", "The YSe in the mixture lies 3 meV per atom below a measured form, which is in space group Fm-3m (COD 1538958).", "The relaxed crystal is itself among the listed phases, one from Alexandria.", "No lower state came from starting with parallel spins."]}, "run_times": {"relaxation_and_ground_state": ["The learned potential PET-MAD, first guess at the structure, which DFT may not use (12 atoms): 10 s on 4 vCPUs (Intel Xeon).", "r²SCAN single point, 2 runs (12 atoms): 16 s (5×5×5 k-mesh, light settings) and 24 s (32 k-points, spin-polarised) on 4 vCPUs (AMD EPYC).", "r²SCAN single point, 3 runs (12 atoms): from 10 s (5×5×5 k-mesh, spin-polarised, light settings) to 17 s (288 k-points) on 16 vCPUs (AMD EPYC), summing to 37 s.", "r²SCAN relaxation, 2 runs (12 atoms, 4 steps): 24 s (135 k-points) and 24 s (288 k-points) on 16 vCPUs.", "r²SCAN single point with band energies (12 atoms, 180 k-points, bands at 241 k-points): 21 s on 16 vCPUs (AMD EPYC).", "Together these used 32 vCPU-minutes."]}}